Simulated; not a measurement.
{"series": "The residual resistivity of VSi2 (C40) with defects, about 6 for each 100 of all the crystal's sites", "what_changes": "the defect", "about": "These values are gathered from the members' own records, and the series may have further members that aren't given here. A pair of members is compared in the methods that have both. The methods disagree on it if two put it in opposite orders, each by more than any stated margin, and it's otherwise too close to tell if one is within that margin. Signs are counted likewise. A percentage is null where the mean size is within the margin. Agreement between methods doesn't show that they're right.", "quantities": [{"quantity": "the residual resistivity, in µΩ·cm", "methods_and_checks": [{"for": ["O between the sites"], "about": "The Kubo–Greenwood formula on plane-wave DFT in VASP, with our own extrapolation from an added scattering rate η to none, in three random supercells of about 200 sites, with their atoms at rest after relaxations by a learned potential and then PBEsol. That potential alone chose the place between the sites. The cells' scatter leaves a value unsure by several per cent or more, in all the methods alike, so close members' order is unsure. We didn't calculate whether a crystal would hold so much disorder. We compared about 680 of our results with about 3 defects for each 100 sites, in PBEsol, with the dilute limit by another method and program, which they needn't match exactly. In hosts with ample carriers, about 530 defects with no spin gave a median of 0.99 times that limit, with four fifths between 0.78 and 1.22 times, and all between 0.3 and 2.5. Another 70 weak scatterers, whose limit is under 5 µΩ·cm, gave 0.8 to 2.3 times, and 34 that were run with spin 0.2 to 1.9. In semimetals and other hosts with few carriers, 46 gave 0.1 to 3.3 times. That leaves out the cases that we call unresolved and ten whose guests lay in another place, and no larger amount was compared. The functionals share these errors, so their spread is no bound on them. This method narrowly passed its lab check on crystals. r²SCAN (or PBEsol, for three with moments) was off by a factor of 1.32 on average, where our limit for passing is 1.35, against the measured residual resistivities of 21 crystals with 2 to 26% of vacancies or solutes. It gave 0.6 to 1.3 times the measured value, but 3.5 times for one nitride whose perfect crystal is unstable. It put in the right order all ten pairs that differ only in amount, and whose measured values differ by over 20%. None had interstitials or exchanged atoms, and none was of NiAl, TiN, Ru, Mo, Rh or Ir."}, {"for": ["Si on sites of V", "V on sites of Si", "vacancies on sites of Si", "vacancies on sites of V"], "about": "The Kubo–Greenwood formula on plane-wave DFT in VASP, with our own extrapolation from an added scattering rate η to none, in three random supercells of about 200 sites, with their atoms at rest after relaxations by a learned potential and then PBEsol. The cells' scatter leaves a value unsure by several per cent or more, in all the methods alike, so close members' order is unsure. We didn't calculate whether a crystal would hold so much disorder. We compared about 680 of our results with about 3 defects for each 100 sites, in PBEsol, with the dilute limit by another method and program, which they needn't match exactly. In hosts with ample carriers, about 530 defects with no spin gave a median of 0.99 times that limit, with four fifths between 0.78 and 1.22 times, and all between 0.3 and 2.5. Another 70 weak scatterers, whose limit is under 5 µΩ·cm, gave 0.8 to 2.3 times, and 34 that were run with spin 0.2 to 1.9. In semimetals and other hosts with few carriers, 46 gave 0.1 to 3.3 times. That leaves out the cases that we call unresolved and ten whose guests lay in another place, and no larger amount was compared. The functionals share these errors, so their spread is no bound on them. This method narrowly passed its lab check on crystals. r²SCAN (or PBEsol, for three with moments) was off by a factor of 1.32 on average, where our limit for passing is 1.35, against the measured residual resistivities of 21 crystals with 2 to 26% of vacancies or solutes. It gave 0.6 to 1.3 times the measured value, but 3.5 times for one nitride whose perfect crystal is unstable. It put in the right order all ten pairs that differ only in amount, and whose measured values differ by over 20%. None had interstitials or exchanged atoms, and none was of NiAl, TiN, Ru, Mo, Rh or Ir."}], "members": [{"member": "O between the sites", "note": "Its moments began parallel, and its electrons' spins never flip. Unaligned moments or spin–orbit coupling could raise the value. r²SCAN tends to overestimate metals' moments. The perfect crystal should give zero, but gives 19 µΩ·cm in PBEsol and 19 µΩ·cm in LDA, as the fit can take low transitions between a crystal's own bands for scattering. This value may be too high by about as much. The perfect crystal has few or slow carriers, which so few k-points sample poorly, so with few or weak defects the value may be off severalfold. A relaxation stopped early, with forces of up to 0.21 eV/Å and pressures of up to 0.2 GPa."}, {"member": "Si on sites of V", "note": "The perfect crystal should give zero, but gives 17 µΩ·cm in r²SCAN, 19 µΩ·cm in PBEsol and 19 µΩ·cm in LDA, as the fit can take low transitions between a crystal's own bands for scattering. This value may be too high by about as much. The perfect crystal has few or slow carriers, which so few k-points sample poorly, so with few or weak defects the value may be off severalfold.", "r²SCAN": 187.0, "PBEsol": 178.0, "LDA": 180.0}, {"member": "V on sites of Si", "note": "The perfect crystal should give zero, but gives 17 µΩ·cm in r²SCAN, 19 µΩ·cm in PBEsol and 19 µΩ·cm in LDA, as the fit can take low transitions between a crystal's own bands for scattering. This value may be too high by about as much. The perfect crystal has few or slow carriers, which so few k-points sample poorly, so with few or weak defects the value may be off severalfold.", "r²SCAN": 169.0, "PBEsol": 168.0, "LDA": 169.0}, {"member": "vacancies on sites of Si", "note": "Its moments began parallel, and its electrons' spins never flip. Unaligned moments or spin–orbit coupling could raise the value. r²SCAN tends to overestimate metals' moments. The perfect crystal should give zero, but gives 19 µΩ·cm in PBEsol, 17 µΩ·cm in r²SCAN and 19 µΩ·cm in LDA, as the fit can take low transitions between a crystal's own bands for scattering. This value may be too high by about as much. The perfect crystal has few or slow carriers, which so few k-points sample poorly, so with few or weak defects the value may be off severalfold. ", "PBEsol": 164.0, "r²SCAN": 177.0, "LDA": 165.0}, {"member": "vacancies on sites of V", "note": "The perfect crystal has few or slow carriers, which so few k-points sample poorly, so with few or weak defects the value may be off severalfold.", "r²SCAN": 224.0, "PBEsol": 220.0, "LDA": 220.0}]}]}